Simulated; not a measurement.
{"formula": "BaMnO3", "space_group": "P6_3/mmc", "property": "the band gap as a Kohn–Sham gap plus an explicit derivative discontinuity", "method": {"name": "the GLLB-SC potential, starting from the crystal as relaxed in r²SCAN+U (U = 1.7 eV on Mn)", "program": "GPAW 26.7.0", "run_in": "GLLB-SC", "in_general": "Kuisma and colleagues' potential (2010) models exact exchange, and jumps when an electron is added. It runs self-consistently on the ground state's structure, in any antiferromagnetic order, without spin–orbit coupling. Against measured gaps (Tran and Blaha's list, 2017), at measured cells, ours err by 0.35 eV without bias for 29 common s–p semiconductors. They average 0.8 eV too high for 19 wide-gap insulators, and 0.9 too low for four copper(I) compounds. GPAW gives the levels and the discontinuity, and our own scripts find the band edges. Any check in JDFTx uses pseudopotentials from an atomic solver of our own, since it can't read GPAW's files.", "caveats": ["GLLB-SC is erratic for antiferromagnets. In our tests Fe₂O₃'s gap lay 2.8 eV over the measured one, and those of MnO, Cr₂O₃, CoO and NiO 0.3 to 1.3 under."]}, "notes": ["GLLB-SC is erratic for antiferromagnets. In our tests Fe₂O₃'s gap lay 2.8 eV over the measured one, and those of MnO, Cr₂O₃, CoO and NiO 0.3 to 1.3 under. Where a second program found a gap too, that differed from GPAW's by up to 0.9 eV."], "structure": {"cell": {"a": 5.715, "c": 4.842}, "sites": [["Ba", "2c", "1/3", "2/3", 0.25], ["Mn", "2a", 0, 0, 0], ["O", "6h", 0.8517, 0.7034, 0.25]], "relaxed_in": "r²SCAN+U (U = 1.7 eV on Mn)", "starting_structure": "a calculated one from the Materials Project"}, "values": {"band_gap_in_GLLB-SC_in_eV": 3.21, "excess_of_the_least_direct_gap_over_the_band_gap_in_GLLB-SC_in_eV": 0}, "notes_on_the_results": {"notes": ["Band gap in GLLB-SC, by GPAW, on the structure and in the magnetic order that r²SCAN+U gave: 3.21 eV, direct. That is in the zone of the magnetic cell, which is twice as large as the crystal's primitive cell and folds its bands.", "The Kohn–Sham levels lie 2.31 eV apart, and the derivative discontinuity raises the empty ones by 0.90 eV.", "Band gap in r²SCAN+U itself, by our DFT code in the ground state: 2.75 eV, direct.", "Moments within atomic spheres in GLLB-SC: Mn 3.57 μB (r²SCAN+U has 2.54)."]}, "run_times": {"this_calculation": ["GPAW, GLLB-SC ground state and band-edge search (20 atoms, 36 k-points, spin-polarised): 15 min on 16 vCPUs (Intel Xeon)."]}}